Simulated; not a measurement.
{"material": "amorphous Sb₂₄Se₇₆", "family": "chalcogenide glasses", "design": {"Ge": 0, "As": 0, "Sb": 24, "Si": 0, "Ga": 0, "chalcogens": {"Se": 100}}, "nominal_atomic_percent": {"Sb": 24, "Se": 76.0}, "method": "Two learned potentials were used, both NEPs fitted to r²SCAN-D3. The second is the first, fitted further with 1,739 structures of Sb with S, Se or Te. The first cooled 16 melts of about 400 atoms from 1400 K at 0.5 K/ps in LAMMPS. The second cooled 16 melts of about 400 atoms from 1400 K at 0.5 K/ps in LAMMPS. The melts were cooled under 0.1 GPa, which was then released. The density and the number density are the first potential's, at 300 K, over the 16 of its glasses that stayed amorphous. The neighbours are the second's, at 300 K, over the 16 of its own that stayed amorphous, and its density is given apart, as that hasn't been compared with measurements. The mean coordination counts an atom's neighbours, which lie within 1.18 times the sum of the covalent radii. The neighbours are counted in the same way. The rest are means over small cells of about 82 atoms, which the second potential quenched faster, at its own density. r²SCAN-D3 in the DFT code relaxed the atoms without spin, with the volume held, and HSE06 was run on the result. A gap lies between a cell's highest filled and lowest empty levels at Γ. The gap without tail states leaves about four orbitals per hundred atoms out of each band. The formation energy is from the elements' crystals, with no correction. The quench is many orders of magnitude faster than any real melt's, and the glass has no hydrogen or pores, so a deposited film may be denser or lighter. This composition may crystallise or unmix when it is really melted. The potentials' structures are approximate, which can leave the gaps a little too narrow, and the second's haven't been compared with measurements. No glass with Sb and without Ge was compared with measurements. In such selenides the first potential has given Sb four Se at 2.72 Å, where measured Ge–Ga–Sb–Se glasses have three at 2.58 Å, so its network, and with it the density, may be an artefact.", "check_against_measurements": {"summary": "This method's density was compared with 44 bulk chalcogenide glasses. It was 5% low on average and 12% low at worst, and a change between any two was off by 4.4% (root mean square). Between like glasses of one series it did no better than keeping the volume of an atom constant. The error follows the composition, for a reason that is unchecked. Ge–As–Se glasses with at most 25% Ge and at least 60% Se were 6 to 10% too light and GeS₂ 12%, while selenides with 33 to 40% Ge were within 2%, glasses with Ga within about 3%, and tellurides 0 to 5% too light. The number density is the same quantity over the known mean mass, so it has the same errors. No deposited film was compared, and nor was any gap, formation energy or coordination number.", "properties": {"density": {"bar": "met", "least_change_taken_as_resolved": "13%"}, "number density": {"bar": "met", "least_change_taken_as_resolved": "13%"}}}, "density_g_per_cm3": {"mean": 4.93, "standard_error": 0.005}, "atoms_per_nm3": {"mean": 33.269, "standard_error": 0.035}, "mean_coordination": {"mean": 2.326, "standard_error": 0.008}, "formation_energy_ev_per_atom": {"mean": -0.065, "standard_error": 0.003}, "r2scan_gap_ev": null, "r2scan_gap_without_tail_states_ev": {"mean": 1.516, "standard_error": 0.039}, "hse06_gap_ev": null, "hse06_gap_without_tail_states_ev": {"mean": 2.018, "standard_error": 0.035}, "each_glass_density_g_per_cm3": [4.922, 4.943, 4.967, 4.918, 4.945, 4.93, 4.931, 4.934, 4.921, 4.91, 4.971, 4.921, 4.913, 4.887, 4.944, 4.924], "neighbours": {"Sb": {"Se": {"number": 3.205, "distance_angstrom": 2.675}}, "Se": {"Sb": {"number": 1.012, "distance_angstrom": 2.675}, "Se": {"number": 1.037, "distance_angstrom": 2.362}}}, "small_cells": {"asked": 6, "relaxed": 6, "with_hse06": 6, "whose_relaxation_ended_early": 0, "with_crystalline_order": 0}, "second_potentials_density_g_per_cm3": {"mean": 4.752, "standard_error": 0.008}, "notes_on_the_results": {"why_null": "Values of r2scan_gap_ev and hse06_gap_ev that aren't known to be sound are left out."}, "run_times": ["the first learned potential's quench at 0.5 K/ps in LAMMPS, 4 melts to a run, 4 runs (400 atoms): 6,013 to 6,071 s each on 4 vCPUs (AMD EPYC).", "the second learned potential's quench at 0.5 K/ps in LAMMPS, 16 melts to a run: 6,467 s on 16 vCPUs (AMD EPYC).", "the second learned potential's quench of small cells in LAMMPS, 6 cells to a run: 151 s on 8 vCPUs (AMD EPYC).", "r²SCAN-D3 relaxation of the atoms in the DFT code, 6 cells to a run: 323 s on 16 vCPUs (AMD EPYC).", "HSE06 single point, 6 cells to a run: 505 s on 16 vCPUs (Intel Xeon).", "r²SCAN-D3 single point, 6 cells to a run: 72 s on 16 vCPUs (AMD EPYC)."]}